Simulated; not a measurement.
{"formula": "BaCaZnP2", "space_group": "Cmc2_1", "property": "point defect", "of": {"defect": "O on P's site", "site": ["P", "4a", 0, 0.446, 0.5078]}, "method": {"name": "HSE06 supercell at one k-point, with the atoms held where r²SCAN+rVV10 left them after a search in PBEsol, and corrected for its size", "program": "VASP 6.6.1, with our DFT code for the band gap and the permittivities, and pydefect 0.10.1 for the correction"}, "notes": ["Charges from +1 to −1 were calculated, in a supercell of 50 atoms whose images lie 10.9 Å apart. There, at one mean-value k-point, away from Γ, VASP relaxed twelve defect structures with PBEsol, and then, with r²SCAN+rVV10, the best at each charge that the defect held. A relaxation stops, often at its first step in the second functional, once it is predicted to gain under 4 meV more in the first or 8 meV in the second, and that gain is counted. One that runs out of steps may have up to 50 meV left. The size correction (after Kumagai and Oba) uses a static permittivity of 15.6 to 18.4 by axis. Of two sites it is on the one that is lowest at a charge of +1, by 0.60 eV in PBEsol. Its other charges were started only there, and on another site its levels may differ.", "Only the nearest neighbours are listed, so longer bonds may be left out.", "A shallow level's depth isn't the hybrid's own, since the model takes its mass and permittivity from the study in r²SCAN."], "caution": "Some of these results are doubtful; see the notes after them.", "values": {"host_band_gap_eV": 1.19, "stable_charges": [1, 0], "transition_levels": [{"charges": "+1/0", "above_valence_band_eV": 1.18, "below_conduction_band_eV": 0.02, "kind": "shallow donor"}]}, "structure": {"cell": {"a": 4.205, "b": 16.826, "c": 6.932}, "sites": [["Ba", "4a", 0, 0.2021, 0], ["Ca", "4a", 0, 0.0251, 0.2988], ["Zn", "4a", 0, 0.4114, 0.1404], ["P", "4a", 0, 0.1563, 0.5543], ["P", "4a", 0, 0.446, 0.5078]], "relaxed_in": "r²SCAN+rVV10", "starting_structure": "a calculated one from the Open Quantum Materials Database"}, "ground_state": {"method": "r²SCAN+rVV10", "program": "our DFT code", "energy_above_hull_meV_per_atom": 0, "magnetic_order": "none"}, "notes_on_the_results": {"notes": ["VASP then ran HSE06 on two of the defect's structures and on the perfect cell, with the atoms held. Those are the states that were stable in r²SCAN or might become so, and the hybrid hasn't tested any other charge. The valence-band top is the perfect cell's highest level, moved by r²SCAN's step from its k-point to the true top, and the gap of 1.2 eV is HSE06's by our DFT code.", "As the Fermi level rises through the gap, the defect's charge goes from +1 to 0. (+1/0) is shallow: no deeper state of its electron was found, and a hydrogen-like model with a calculated band mass of 0.34 free-electron masses binds it by roughly 0.016 eV. No negative state was found to be stable in the gap.", "Counting from the valence-band top, the study from r²SCAN+rVV10's energies, in the same gap, has (+1/0) shallow, about 0.016 eV from the conduction-band bottom by a hydrogen-like model.", "At a charge of +1, it has 1 Zn at 2.10 Å and 4 Ca at 2.39 to 2.71 Å, where P had 2 Zn at 2.57 to 2.61 Å, 4 Ca at 2.88 to 2.95 Å and 2 Ba at 3.26 Å (of which 2 Ba are now 3.78 to 3.85 Å away and 1 Zn is now 3.62 Å away), and lies 0.6 Å off the site.", "In HSE06 some of the charge is in a band at a charge of 0, so that state is left out.", "At a charge of −1 the extra electrons spread widely from each of the search's usual starting structures that settled in PBEsol, whose conduction band lies too low. So four distorted starting structures were relaxed again at a k-point where that band lies 0.26 eV higher. The lowest structure that kept those electrons localised was relaxed in r²SCAN+rVV10 at the usual k-point, and kept them there too.", "These further numbers aren't settled. A state at a charge of 0 isn't counted, since some of the charge is in a band. If it is counted, then by HSE06's own states, at +1 and 0, (+1/0) lies 0.25 eV inside the conduction band. The energy of so spread an electron depends on the cell. At its one k-point, the perfect crystal's lowest empty level lies 0.52 eV above the conduction-band bottom, and the electron gains up to 0.11 eV by exchange with itself.", "The remaining notes are on the crystal's structure and ground state.", "At its size, the gap in r²SCAN+rVV10 is typically 20 to 40% too narrow, by our tests, and can be under half the real one."], "on_the_method": {"known_error": "Twenty donors' levels were 0.13 eV from measured ones on average, but the eight deeper than 0.1 eV were 0.3 off and the worst 1.2."}}, "run_times": {"this_property": ["Our DFT code, r²SCAN single point, 2 runs (10 atoms): 11 s (48 k-points) and 21 s (162 k-points) on 4 vCPUs (AMD EPYC).", "Our DFT code, r²SCAN single point with band energies (10 atoms, 135 k-points, bands at 99 k-points): 15 s on 16 vCPUs (AMD EPYC).", "Our DFT code, r²SCAN single point with band energies (10 atoms, 135 k-points, bands at 8 k-points): 18 s on 4 vCPUs (AMD EPYC).", "Our DFT code, HSE06 single point (10 atoms, 80 k-points): 99 s on 16 vCPUs (AMD EPYC).", "Our DFT code, r²SCAN single point with band energies (10 atoms, 135 k-points, bands at 4 k-points): 17 s on 4 vCPUs (AMD EPYC).", "Our DFT code, r²SCAN DFPT Γ-point phonons, permittivity and Born charges with their ground state (10 atoms, 135 k-points, further k-points of its own for the field's response): 72 s on 16 vCPUs (AMD EPYC).", "pydefect, finite-size charge corrections, 13 runs: 1 to 3 s each on 4 vCPUs, summing to 27 s.", "Its runs, timed or not, include those on the perfect crystal, and the semilocal search for the defect's structures."]}}